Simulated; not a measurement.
{"series": "CH3C(CH)CH2* → CH2C(CH)CH2* + H*, on the clean faces of conductors", "what_changes": "the face", "about": "These values are gathered from the members' own records, and the series may have further members that aren't given here. A pair of members is compared in the methods that have both. The methods disagree on it if two put it in opposite orders, each by more than any stated margin, and it's otherwise too close to tell if one is within that margin. Signs are counted likewise. A percentage is null where the mean size is within the margin. Agreement between methods doesn't show that they're right.", "quantities": [{"quantity": "the reaction's energy, in eV", "methods_and_checks": ["Plane-wave PAW DFT. rev-vdW-DF2 made the structures and vibrations, from starts that learned potentials proposed, and r²SCAN+rVV10, optB88-vdW and RPBE are single points on those structures. optB88-vdW is close kin to rev-vdW-DF2, so their agreement shows little, and RPBE has no dispersion, so it binds large fragments too weakly. A star marks what is adsorbed. Each fragment is alone in its cell on a clean face, where a film that grows is crowded and rough. Energies are electronic, with no zero-point energy unless they say so. Against 9 binding energies of H, O and small molecules on Ru, Rh and Ir, derived from measurements, the mean absolute error was 0.33 eV (29% of the mean size) in rev-vdW-DF2, 0.49 (43%) in r²SCAN+rVV10, 0.33 (29%) in optB88-vdW and 0.29 (25%) in RPBE. In rev-vdW-DF2, all of them were too strong. RPBE's error is mostly that of NH₃ and two alkanes, which it binds too weakly or not at all. In rev-vdW-DF2, 7 differences between them of over 0.2 eV (0.61 on average) were 25% off, and 100% had the right sign. So rev-vdW-DF2 missed our pass mark (0.2 eV and 25%, with differences under 50% off and 85% right in sign). Trends between faces are barely tested. No measured case had a halogen, a precursor or a large ligand, or was on Mo or a compound."], "members": [{"member": "IrAl(110)", "rev-vdW-DF2": 0.3, "r²SCAN+rVV10": 0.2, "optB88-vdW": 0.39, "RPBE": 0.59}, {"member": "RhAl(110)", "rev-vdW-DF2": 0.34, "r²SCAN+rVV10": 0.34, "optB88-vdW": 0.41, "RPBE": 0.57}, {"member": "Ru(10-15)", "rev-vdW-DF2": -0.65, "r²SCAN+rVV10": -0.75, "optB88-vdW": -0.59, "RPBE": -0.37}], "agreement": {"margin": 0.05, "all methods but RPBE": {"on_each_member's_sign": {"agree": 3, "disagree": 0}, "on_each_pair's_order": {"agree": 2, "disagree": 0, "too_close_to_tell": 1}}, "all methods": {"on_each_member's_sign": {"agree": 3, "disagree": 0}, "on_each_pair's_order": {"agree": 2, "disagree": 0, "too_close_to_tell": 1}}, "r²SCAN+rVV10 against rev-vdW-DF2": {"on_each_member's_sign": {"agree": 3, "disagree": 0}, "on_each_pair's_order": {"agree": 2, "disagree": 0, "too_close_to_tell": 1}, "mean_difference": -0.0667, "mean_absolute_difference_as_percent_of_the_mean_size": 15.5, "mean_absolute_difference_in_changes_between_members_as_percent_of_their_mean_size": 10.1}, "optB88-vdW against rev-vdW-DF2": {"on_each_member's_sign": {"agree": 3, "disagree": 0}, "on_each_pair's_order": {"agree": 2, "disagree": 0, "too_close_to_tell": 1}, "mean_difference": 0.0733, "mean_absolute_difference_as_percent_of_the_mean_size": 17.1, "mean_absolute_difference_in_changes_between_members_as_percent_of_their_mean_size": 3.0}, "RPBE against rev-vdW-DF2": {"on_each_member's_sign": {"agree": 3, "disagree": 0}, "on_each_pair's_order": {"agree": 2, "disagree": 0, "too_close_to_tell": 1}, "mean_difference": 0.267, "mean_absolute_difference_as_percent_of_the_mean_size": 62.0, "mean_absolute_difference_in_changes_between_members_as_percent_of_their_mean_size": 6.1}}}, {"quantity": "the barrier, as the rise from the reactants to the highest of them, the top and the products, in eV", "methods_and_checks": ["Plane-wave PAW DFT. rev-vdW-DF2 made the structures and vibrations, from starts that learned potentials proposed, and r²SCAN+rVV10, optB88-vdW and RPBE are single points on those structures. optB88-vdW is close kin to rev-vdW-DF2, so their agreement shows little, and RPBE has no dispersion, so it binds large fragments too weakly. A star marks what is adsorbed. Each fragment is alone in its cell on a clean face, where a film that grows is crowded and rough. Energies are electronic, with no zero-point energy unless they say so. Against 15 barriers of small molecules on Ru, Rh, Ir and NiAl, derived from measurements (three are those of functionals that match molecular beams, one of them RPBE), the mean absolute error was 0.41 eV (46% of the mean size) in rev-vdW-DF2, 0.50 (55%) in r²SCAN+rVV10, 0.35 (39%) in optB88-vdW and 0.16 (18%) in RPBE. On average rev-vdW-DF2 put the 7 from the gas 0.56 eV (77%) too low, the 5 splittings on the surface 0.29 eV (31%) too low and the 3 recombinations 0.28 eV (22%) too high. In rev-vdW-DF2, 29 differences between them of over 0.2 eV (0.87 on average) were 58% off, and 86% had the right sign. So rev-vdW-DF2 missed our pass mark (0.2 eV and 25%, with differences under 50% off and 85% right in sign). RPBE met it. Trends between faces are barely tested. No measured case had a halogen, a precursor or a large ligand, or was on Mo or a silicide."], "members": [{"member": "IrAl(110)", "rev-vdW-DF2": 0.86, "r²SCAN+rVV10": 0.88, "optB88-vdW": 0.93, "RPBE": 1.07}, {"member": "RhAl(110)", "rev-vdW-DF2": 0.9, "r²SCAN+rVV10": 0.95, "optB88-vdW": 0.97, "RPBE": 1.08}, {"member": "Ru(10-15)", "rev-vdW-DF2": 0.07, "r²SCAN+rVV10": 0.02, "optB88-vdW": 0.16, "RPBE": 0.35}], "agreement": {"margin": 0.05, "all methods but RPBE": {"on_each_member's_sign": {"agree": 2, "disagree": 0, "too_close_to_tell": 1}, "on_each_pair's_order": {"agree": 2, "disagree": 0, "too_close_to_tell": 1}}, "all methods": {"on_each_member's_sign": {"agree": 2, "disagree": 0, "too_close_to_tell": 1}, "on_each_pair's_order": {"agree": 2, "disagree": 0, "too_close_to_tell": 1}}, "r²SCAN+rVV10 against rev-vdW-DF2": {"on_each_member's_sign": {"agree": 2, "disagree": 0, "too_close_to_tell": 1}, "on_each_pair's_order": {"agree": 2, "disagree": 0, "too_close_to_tell": 1}, "mean_difference": 0.00667, "mean_absolute_difference_as_percent_of_the_mean_size": 6.6, "mean_absolute_difference_in_changes_between_members_as_percent_of_their_mean_size": 12.0}, "optB88-vdW against rev-vdW-DF2": {"on_each_member's_sign": {"agree": 3, "disagree": 0}, "on_each_pair's_order": {"agree": 2, "disagree": 0, "too_close_to_tell": 1}, "mean_difference": 0.0767, "mean_absolute_difference_as_percent_of_the_mean_size": 12.6, "mean_absolute_difference_in_changes_between_members_as_percent_of_their_mean_size": 2.4}, "RPBE against rev-vdW-DF2": {"on_each_member's_sign": {"agree": 3, "disagree": 0}, "on_each_pair's_order": {"agree": 2, "disagree": 0, "too_close_to_tell": 1}, "mean_difference": 0.223, "mean_absolute_difference_as_percent_of_the_mean_size": 36.6, "mean_absolute_difference_in_changes_between_members_as_percent_of_their_mean_size": 12.0}}}]}